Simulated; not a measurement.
{"formula": "C34H22N6O14Zn4", "space_group": "P-1", "property": "electric field gradients and quadrupole couplings", "method": {"name": "r²SCAN+rVV10", "program": "dft", "known_error": "In our tests on 74 crystals, 83 quadrupole couplings of various elements lay typically 10% from the measured ones, and within 25% four times in five, though small ones can be far off."}, "notes": ["The gradients are for atoms at rest. Vzz is the tensor's principal value of largest size. A coupling is the size of eQVzz/h, for the isotope's tabulated quadrupole moment Q (Stone, IAEA, INDC(NDS)-0833, 2021). A site's number counts its element's sites in the structure's order.", "Our tests had no ²H, and no ¹⁴N in a molecule. Where water or a CH₃, NH₃ or NH₄ group turns, a measured coupling is an average, and can be far smaller.", "The remaining notes are on the crystal's structure and ground state.", "The gap in r²SCAN+rVV10 is typically 20 to 30% too narrow, by our tests."], "caution": "Some of these results are doubtful; see the notes after them.", "values": {"sites": {"Zn1": {"Vzz_1e21_V_per_m2": -2.6, "asymmetry": 0.86, "isotope": "67Zn", "quadrupole_coupling_size_MHz": 7.66, "highest_NQR_line_MHz": 2.07}, "Zn2": {"Vzz_1e21_V_per_m2": 6.7, "asymmetry": 0.38, "isotope": "67Zn", "quadrupole_coupling_size_MHz": 19.8, "highest_NQR_line_MHz": 5.77}, "C1": {"Vzz_1e21_V_per_m2": -3.11, "asymmetry": 0.78}, "C2": {"Vzz_1e21_V_per_m2": -2.69, "asymmetry": 0.13}, "C3": {"Vzz_1e21_V_per_m2": -2.54, "asymmetry": 0.1}, "C4": {"Vzz_1e21_V_per_m2": 2.81, "asymmetry": 0.2}, "C5": {"Vzz_1e21_V_per_m2": 2.9, "asymmetry": 0.19}, "C6": {"Vzz_1e21_V_per_m2": 3.74, "asymmetry": 0.45}, "C7": {"Vzz_1e21_V_per_m2": 3.68, "asymmetry": 0.43}, "C8": {"Vzz_1e21_V_per_m2": 3.04, "asymmetry": 0.12}, "C9": {"Vzz_1e21_V_per_m2": 2.61, "asymmetry": 0.5}, "C10": {"Vzz_1e21_V_per_m2": 3.36, "asymmetry": 0.01}, "C11": {"Vzz_1e21_V_per_m2": 3.38, "asymmetry": 0.09}, "C12": {"Vzz_1e21_V_per_m2": 2.74, "asymmetry": 0.43}, "C13": {"Vzz_1e21_V_per_m2": 3.46, "asymmetry": 0.36}, "C14": {"Vzz_1e21_V_per_m2": 3.32, "asymmetry": 0.07}, "C15": {"Vzz_1e21_V_per_m2": 3.26, "asymmetry": 0.1}, "C16": {"Vzz_1e21_V_per_m2": 2.85, "asymmetry": 0.35}, "C17": {"Vzz_1e21_V_per_m2": 3.44, "asymmetry": 0.12}, "O1": {"Vzz_1e21_V_per_m2": -11.8, "asymmetry": 0.74, "isotope": "17O", "quadrupole_coupling_size_MHz": 7.3, "highest_NQR_line_MHz": 2.02}, "O2": {"Vzz_1e21_V_per_m2": 8.73, "asymmetry": 0.18, "isotope": "17O", "quadrupole_coupling_size_MHz": 5.41, "highest_NQR_line_MHz": 1.61}, "O3": {"Vzz_1e21_V_per_m2": -11.9, "asymmetry": 0.81, "isotope": "17O", "quadrupole_coupling_size_MHz": 7.36, "highest_NQR_line_MHz": 2.01}, "O4": {"Vzz_1e21_V_per_m2": -11.0, "asymmetry": 0.82, "isotope": "17O", "quadrupole_coupling_size_MHz": 6.8, "highest_NQR_line_MHz": 1.85}, "O5": {"Vzz_1e21_V_per_m2": -12.8, "asymmetry": 0.71, "isotope": "17O", "quadrupole_coupling_size_MHz": 7.91, "highest_NQR_line_MHz": 2.19}, "O6": {"Vzz_1e21_V_per_m2": 11.2, "asymmetry": 0.86, "isotope": "17O", "quadrupole_coupling_size_MHz": 6.91, "highest_NQR_line_MHz": 1.87}, "O7": {"Vzz_1e21_V_per_m2": -14.2, "asymmetry": 0.32, "isotope": "17O", "quadrupole_coupling_size_MHz": 8.82, "highest_NQR_line_MHz": 2.6}, "N1": {"Vzz_1e21_V_per_m2": 6.33, "asymmetry": 0.97, "Vzz_axis": "at 51° to its shortest bond (to C)", "isotope": "14N", "quadrupole_coupling_size_MHz": 3.13, "highest_NQR_line_MHz": 3.1}, "N2": {"Vzz_1e21_V_per_m2": -4.6, "asymmetry": 0.03, "Vzz_axis": "at 87° to its shortest bond (to C)", "isotope": "14N", "quadrupole_coupling_size_MHz": 2.28, "highest_NQR_line_MHz": 1.73}, "N3": {"Vzz_1e21_V_per_m2": -7.69, "asymmetry": 0.72, "Vzz_axis": "at 38° to its shortest bond (to C)", "isotope": "14N", "quadrupole_coupling_size_MHz": 3.8, "highest_NQR_line_MHz": 3.53}, "H1": {"Vzz_1e21_V_per_m2": 2.73, "asymmetry": 0.08, "isotope": "2H", "quadrupole_coupling_size_MHz": 0.189, "highest_NQR_line_MHz": 0.145}, "H2": {"Vzz_1e21_V_per_m2": 2.9, "asymmetry": 0.06, "isotope": "2H", "quadrupole_coupling_size_MHz": 0.201, "highest_NQR_line_MHz": 0.153}, "H3": {"Vzz_1e21_V_per_m2": 2.91, "asymmetry": 0.03, "isotope": "2H", "quadrupole_coupling_size_MHz": 0.201, "highest_NQR_line_MHz": 0.152}, "H4": {"Vzz_1e21_V_per_m2": 2.86, "asymmetry": 0.07, "isotope": "2H", "quadrupole_coupling_size_MHz": 0.198, "highest_NQR_line_MHz": 0.152}, "H5": {"Vzz_1e21_V_per_m2": 3.47, "asymmetry": 0.01, "isotope": "2H", "quadrupole_coupling_size_MHz": 0.24, "highest_NQR_line_MHz": 0.181}, "H6": {"Vzz_1e21_V_per_m2": 2.86, "asymmetry": 0.08, "isotope": "2H", "quadrupole_coupling_size_MHz": 0.198, "highest_NQR_line_MHz": 0.152}, "H7": {"Vzz_1e21_V_per_m2": 2.94, "asymmetry": 0.04, "isotope": "2H", "quadrupole_coupling_size_MHz": 0.203, "highest_NQR_line_MHz": 0.154}, "H8": {"Vzz_1e21_V_per_m2": 2.82, "asymmetry": 0.02, "isotope": "2H", "quadrupole_coupling_size_MHz": 0.195, "highest_NQR_line_MHz": 0.147}, "H9": {"Vzz_1e21_V_per_m2": 2.93, "asymmetry": 0.04, "isotope": "2H", "quadrupole_coupling_size_MHz": 0.202, "highest_NQR_line_MHz": 0.153}, "H10": {"Vzz_1e21_V_per_m2": 2.88, "asymmetry": 0.04, "isotope": "2H", "quadrupole_coupling_size_MHz": 0.199, "highest_NQR_line_MHz": 0.151}, "H11": {"Vzz_1e21_V_per_m2": 2.73, "asymmetry": 0.03, "isotope": "2H", "quadrupole_coupling_size_MHz": 0.189, "highest_NQR_line_MHz": 0.143}}}, "structure": {"cell": {"a": 9.001, "b": 8.951, "c": 11.217, "alpha": 102.58, "beta": 112.89, "gamma": 99.58}, "sites": [["Zn", "2i", 0.0169, 0.3292, 0.0069], ["Zn", "2i", 0.156, 0.4304, 0.8177], ["C", "2i", 0.0217, 0.923, 0.5947], ["C", "2i", 0.0176, 0.1617, 0.2178], ["C", "2i", 0.1208, 0.7159, 0.693], ["C", "2i", 0.1395, 0.0993, 0.5032], ["C", "2i", 0.1619, 0.0208, 0.5997], ["C", "2i", 0.1795, 0.7988, 0.2842], ["C", "2i", 0.2667, 0.1911, 0.9653], ["C", "2i", 0.3335, 0.4667, 0.4769], ["C", "2i", 0.3456, 0.9018, 0.3957], ["C", "2i", 0.3756, 0.4873, 0.3738], ["C", "2i", 0.3792, 0.9755, 0.0471], ["C", "2i", 0.3887, 0.0935, 0.9849], ["C", "2i", 0.414, 0.4548, 0.7174], ["C", "2i", 0.4185, 0.8656, 0.5164], ["C", "2i", 0.4285, 0.0375, 0.3802], ["C", "2i", 0.4575, 0.4789, 0.6044], ["C", "2i", 0.4896, 0.8821, 0.0624], ["O", "2i", 0.0939, 0.6914, 0.3065], ["O", "2i", 0.1518, 0.5218, 0.9995], ["O", "2i", 0.1364, 0.8288, 0.1719], ["O", "2i", 0.1947, 0.2039, 0.0424], ["O", "2i", 0.2419, 0.2499, 0.8692], ["O", "2i", 0.2612, 0.4475, 0.6938], ["O", "2i", 0.4773, 0.5565, 0.1781], ["N", "2i", 0.0199, 0.7274, 0.8389], ["N", "2i", 0.0445, 0.8349, 0.6895], ["N", "2i", 0.1064, 0.6502, 0.7826], ["H", "2i", 0.0831, 0.0779, 0.1934], ["H", "2i", 0.1791, 0.6793, 0.6284], ["H", "2i", 0.204, 0.4444, 0.4607], ["H", "2i", 0.2455, 0.1787, 0.5051], ["H", "2i", 0.2669, 0.5489, 0.0712], ["H", "2i", 0.2855, 0.0382, 0.6794], ["H", "2i", 0.2799, 0.4799, 0.2758], ["H", "2i", 0.2829, 0.9556, 0.0813], ["H", "2i", 0.3542, 0.7604, 0.5279], ["H", "2i", 0.3726, 0.0676, 0.2873], ["H", "2i", 0.4824, 0.7884, 0.109]], "relaxed_in": "r²SCAN+rVV10", "starting_structure": "a measured one from the Crystallography Open Database"}, "ground_state": {"method": "r²SCAN+rVV10", "program": "dft", "energy_above_hull_meV_per_atom": 201, "magnetic_order": "none"}, "notes_on_the_results": {"notes": ["By Löwdin's projections, N1's p orbital along the axis of Vzz holds 1.03 electrons, and the two across it 1.42 each on average; N2's p orbital along the axis of Vzz holds 1.44 electrons, and the two across it 1.20 each on average; N3's p orbital along the axis of Vzz holds 1.53 electrons, and the two across it 1.14 each on average. These counts move charge from anions to cations, so they compare only between sites with like neighbours, and to about 0.03 electron. In our tests such counts followed large changes of a gradient, but not always those of about 10%.", "Where the asymmetry is near 1, Vzz's sign and axis say little."]}, "run_times": {"this_property": ["r²SCAN+rVV10 single point with electric field gradients (80 atoms, 60 k-points): 56 s on 16 vCPUs (AMD EPYC).", "r²SCAN+rVV10 single point (80 atoms, 60 k-points): 68 s on 16 vCPUs (AMD EPYC).", "Together these used 33 vCPU-minutes."]}}